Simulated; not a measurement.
{"material": "amorphous As₅₀Se₃₄Te₁₆", "family": "infrared chalcogenide glasses", "design": {"base": "As", "second": "Te", "second_percent": 16, "third": "Se", "third_percent": 34, "fourth": null, "fourth_percent": 0}, "nominal_atomic_percent": {"As": 50.0, "Se": 34.0, "Te": 16.0}, "method": "One cell of this glass, which learned potentials quenched from the melt and DFT then relaxed. One cell's values scatter about the glass's. The melts were cooled under a load, which was chosen to bring six trial glasses near their measured densities. So fast a quench leaves more disorder than a real glass has, and the composition may really crystallise or unmix. VASP then calculated the cells in r²SCAN+rVV10 at one k-point, without spin. A cell counts as relaxed if no force is over 0.15 eV/Å. A learned potential proposes how the ions follow a strain or a field, and directions in which it slides are pinned. That can leave one cell's modulus a fifth too high. The moduli are Voigt's averages, an upper bound. Neighbours are counted within 0.4 Å of the sum of their covalent radii but not across four-membered rings, and their means are over the atoms. The mean bond length averages each kind of bond's median. The formation energy is from the elements' crystals and molecules, whose runs had their own cutoff and k-meshes, with no correction. The electrons' responses are plain r²SCAN's. The spectrum is of independent electrons on a finer mesh, with the empty bands raised by HSE06's shift. Tauc's line is fitted where α is 100,000 to 400,000 per cm. The index is at 1550 nm, from that spectrum alone. The index leaves out the defects' absorption, below the Tauc gap or under 0.25 eV in r²SCAN. A nearly gapless cell's index can be a fifth from the others'.", "check_against_measurements": {"summary": "Against measurements on chalcogenide films and glasses, this method's mean error, and its root-mean-square error in a change, were: density 3% low and 4% (32 cases, and 1 with no value); Young's modulus 14% low and 20% (32 cases); index 7% high and 11% (18 cases); dielectric constant κ 4% high and 24% (8 cases, and 2 with no value); Tauc gap 22% low and 29% (27 cases). Over amorphous materials of all sorts, they were 1% high and 2% for 50 bond lengths, and 1% high and 13% for 53 coordination numbers. Between like materials the Tauc gap did no better than predicting no change. There were too few cases to judge dielectric constant κ. No formation energy or thermal conductivity was compared.", "properties": {"density": {"bar": "met", "least_change_taken_as_resolved": "10%"}, "Young's modulus": {"bar": "missed, with an error in a change of 20%, against a bar of 13% and 44% for predicting no change", "least_change_taken_as_resolved": "22%"}, "refractive index": {"bar": "missed, with an error in a change of 11%, against a bar of 3.5% and 22% for predicting no change", "least_change_taken_as_resolved": "13%"}, "mean bond length": {"bar": "missed, with an error in a change of 2.7% among films, against a bar of 2% and 22% for predicting no change", "least_change_taken_as_resolved": "4%"}, "mean coordination number": {"bar": "missed, with an error in a change of 13% (15% among films), against a bar of 10% and 69% for predicting no change", "least_change_taken_as_resolved": "17%"}}, "failed": {"Tauc gap, between like materials": "an error in a change of 29%, against a bar of 9% and 24% for predicting no change"}}, "atoms_in_the_cell": {"As": 50, "Se": 34, "Te": 16}, "density_g_per_cm3": 4.752, "youngs_modulus_gpa": 13.775, "mean_coordination": 2.52, "mean_bond_length_angstrom": 2.503, "formation_energy_ev_per_atom": 0.036, "static_dielectric_constant": 14.724, "refractive_index": 3.362, "tauc_gap_ev": 1.129, "bulk_modulus_gpa": 13.532, "shear_modulus_gpa": 5.177, "electronic_dielectric_constant": 10.216, "hse06_gap_between_levels_at_gamma_ev": 1.273, "failures": [], "structure_from_the_learned_potential": {"cubic_cell_side_angstrom": 14.368, "positions_angstrom": {"As": [[13.537, 10.046, 11.254], [8.96, 0.003, 11.318], [8.281, 7.253, 3.705], [1.219, 0.757, 7.071], [3.241, 7.282, 6.297], [12.214, 1.196, 7.556], [2.598, 3.549, 12.583], [4.378, 4.911, 1.274], [7.449, 14.135, 9.394], [5.186, 5.912, 10.119], [10.829, 6.047, 1.4], [8.88, 6.772, 0.027], [1.746, 6.787, 9.484], [6.245, 9.833, 10.583], [13.138, 13.788, 0.864], [14.04, 13.488, 9.849], [13.409, 7.442, 2.097], [3.96, 2.679, 4.159], [12.998, 6.378, 13.101], [11.308, 2.303, 5.083], [9.486, 6.181, 10.403], [9.275, 5.065, 3.049], [7.255, 2.106, 8.656], [12.476, 9.092, 0.396], [12.653, 1.629, 1.865], [12.539, 4.227, 4.042], [2.073, 10.279, 4.848], [7.606, 3.315, 12.064], [0.292, 3.457, 5.062], [5.781, 2.933, 10.413], [2.624, 11.004, 11.673], [8.237, 12.339, 6.428], [11.165, 9.652, 6.245], [7.13, 1.294, 5.205], [3.897, 4.929, 6.99], [8.325, 10.182, 7.74], [11.114, 4.782, 7.385], [0.094, 10.5, 0.821], [7.345, 0.997, 12.936], [12.403, 8.547, 9.573], [13.146, 2.735, 12.704], [6.393, 11.986, 13.649], [14.143, 2.786, 7.385], [6.332, 2.849, 3.385], [9.888, 11.397, 0.058], [4.193, 7.063, 2.681], [5.124, 0.939, 11.79], [4.971, 11.479, 6.507], [2.167, 13.42, 12.246], [6.02, 13.912, 3.826]], "Se": [[1.77, 0.26, 9.389], [9.523, 3.408, 6.218], [1.045, 7.369, 7.266], [1.185, 8.841, 2.131], [3.163, 5.639, 13.678], [6.1, 9.438, 7.304], [1.029, 10.635, 9.828], [5.574, 1.407, 7.017], [3.75, 0.262, 4.095], [11.731, 10.577, 8.445], [7.863, 11.993, 1.224], [6.633, 0.922, 1.957], [3.844, 7.96, 9.609], [10.699, 8.118, 11.265], [10.91, 10.241, 1.933], [4.34, 2.255, 13.645], [12.576, 1.05, 10.002], [2.682, 11.148, 7.09], [6.061, 5.504, 7.942], [8.289, 10.941, 10.036], [11.966, 6.03, 5.483], [10.835, 13.657, 0.176], [0.832, 2.496, 13.937], [2.741, 3.386, 2.184], [14.148, 13.368, 12.28], [9.324, 13.829, 7.926], [13.605, 13.755, 6.743], [7.762, 8.228, 1.579], [2.393, 6.438, 4.152], [2.611, 4.565, 8.985], [7.256, 6.912, 11.117], [6.871, 9.742, 12.965], [1.4, 12.371, 3.82], [14.279, 5.691, 0.684]], "Te": [[0.236, 1.254, 3.589], [10.454, 11.95, 5.125], [4.168, 11.043, 0.342], [9.5, 6.799, 7.849], [7.78, 4.556, 0.952], [13.757, 4.748, 11.166], [9.852, 2.46, 10.901], [13.398, 9.408, 4.959], [13.347, 11.843, 2.984], [10.973, 4.0, 14.038], [0.5, 8.298, 12.692], [5.946, 6.191, 4.419], [2.693, 13.334, 0.48], [4.668, 11.969, 10.338], [4.617, 10.646, 4.035], [10.234, 1.201, 2.997]]}}, "structure_relaxed_by_dft": {"cubic_cell_side_angstrom": 14.359, "positions_angstrom": {"As": [[13.468, 9.984, 11.274], [8.942, 0.069, 11.41], [8.248, 7.188, 3.594], [1.194, 0.732, 7.044], [3.222, 7.256, 6.233], [12.184, 1.115, 7.433], [2.671, 3.444, 12.619], [4.373, 4.97, 1.197], [7.384, 14.173, 9.5], [5.121, 5.914, 10.063], [10.812, 6.062, 1.308], [8.823, 6.591, 14.277], [1.676, 6.759, 9.399], [6.19, 9.796, 10.491], [13.025, 13.85, 0.866], [13.979, 13.551, 9.825], [13.535, 7.472, 2.173], [4.099, 2.769, 4.151], [13.192, 6.342, 13.1], [11.4, 2.364, 5.056], [9.41, 6.163, 10.288], [9.293, 4.999, 2.977], [7.216, 2.148, 8.742], [12.452, 9.013, 0.475], [12.583, 1.667, 1.932], [12.653, 4.286, 3.956], [2.058, 10.314, 4.856], [7.542, 3.378, 12.13], [0.368, 3.485, 5.051], [5.669, 2.85, 10.513], [2.535, 11.026, 11.677], [8.237, 12.445, 6.446], [11.164, 9.743, 6.201], [7.212, 1.36, 5.277], [3.931, 4.901, 6.939], [8.28, 10.183, 7.615], [11.206, 4.972, 7.294], [0.043, 10.532, 0.795], [7.405, 1.094, 13.097], [12.363, 8.492, 9.552], [13.268, 2.689, 12.691], [6.397, 11.966, 13.596], [14.092, 2.763, 7.366], [6.445, 2.701, 3.244], [9.892, 11.304, 0.153], [4.196, 7.105, 2.638], [5.185, 0.862, 11.978], [4.937, 11.559, 6.572], [2.102, 13.474, 12.228], [5.996, 13.891, 4.112]], "Se": [[1.755, 0.285, 9.371], [9.638, 3.45, 6.272], [0.987, 7.25, 7.162], [1.236, 8.902, 2.055], [3.107, 5.622, 13.571], [6.046, 9.455, 7.228], [0.928, 10.694, 9.833], [5.584, 1.496, 7.029], [3.731, 0.386, 4.181], [11.703, 10.547, 8.452], [7.792, 11.747, 1.237], [6.628, 0.606, 2.054], [3.754, 7.961, 9.574], [10.704, 7.994, 11.275], [10.865, 10.079, 2.007], [4.406, 2.243, 13.812], [12.495, 1.132, 9.927], [2.619, 11.22, 7.071], [6.082, 5.535, 7.914], [8.26, 10.861, 9.932], [11.965, 6.128, 5.287], [10.646, 13.621, 0.479], [0.889, 2.49, 14.045], [2.774, 3.465, 2.23], [14.078, 13.434, 12.263], [9.32, 13.707, 8.146], [13.625, 13.636, 6.768], [7.61, 8.035, 1.438], [2.387, 6.413, 4.082], [2.667, 4.538, 8.953], [7.219, 6.947, 11.034], [6.879, 9.741, 12.853], [1.483, 12.321, 3.623], [14.307, 5.644, 0.78]], "Te": [[0.131, 1.215, 3.694], [10.511, 12.106, 5.2], [4.142, 11.095, 0.294], [9.506, 6.92, 7.779], [7.828, 4.33, 0.889], [14.015, 4.695, 11.207], [9.775, 2.524, 10.941], [13.449, 9.507, 4.969], [13.348, 11.879, 2.979], [11.07, 3.971, 13.974], [0.623, 8.316, 12.648], [5.931, 6.092, 4.346], [2.684, 13.398, 0.452], [4.592, 11.942, 10.309], [4.571, 10.849, 4.034], [10.201, 1.144, 3.082]]}}, "run_times": ["melt and quench on a learned NEP in LAMMPS, and an anneal on PET-MAD-S 1.6, 6 runs (100 atoms): 1,156 to 1,671 s each on 4 vCPUs (AMD EPYC).", "r²SCAN+rVV10 relaxation in VASP, 6 runs (100 atoms): 584 to 1,285 s each on 16 vCPUs (AMD EPYC, Intel Xeon).", "r²SCAN response to a field in VASP, 4 runs (100 atoms): 1,845 to 3,624 s each on 16 vCPUs (AMD EPYC, Intel Xeon).", "r²SCAN+rVV10 force constants in VASP, 3 runs (100 atoms): 563 to 852 s each on 16 vCPUs (AMD EPYC, Intel Xeon).", "r²SCAN+rVV10 elastic constants in VASP, 6 runs (100 atoms): 692 to 1,816 s each on 16 vCPUs (AMD EPYC, Intel Xeon).", "HSE06 levels in VASP, 4 runs (100 atoms): 200 to 360 s each on 16 vCPUs (AMD EPYC).", "r²SCAN optical spectrum in VASP, 4 runs (100 atoms): 407 to 754 s each on 16 vCPUs (AMD EPYC, Intel Xeon)."]}